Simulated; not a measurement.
{"formula": "CaCrO3", "space_group": "P-1", "property": "magnetic ground state among collinear orders", "method": {"name": "r²SCAN+U (U = 1 eV on Cr)", "program": "dft", "known_error": "On oxides and halides with a U in our tests, it told rightly whether a magnet has a net moment or is an antiferromagnet in 158 of 184, missed measured ordered moments by 0.3 μB on average, and gave an order to 10 of 11 that really have none. Its competing phases and elements may have used any of our builds. Put on one zero, their energies agreed within 0.13 meV per atom in nine of ten, but about one magnetic run in fifty ended in another state."}, "notes": ["The moments are spins alone, and a site's is that within a sphere whose radius is about 0.4 of its atom's shortest bond.", "A label such as Cr1 counts that element's sites, in the structure's order.", "The crystal's structure is within 0.1 Å of space group C2/m.", "With a U, an order of the d orbitals can distort a crystal far more than it really does."], "caution": "Some of these results are doubtful; see the notes after them.", "values": {"magnetic_order": "antiferromagnetic", "kind_of_order_is_decided_in_this_method": true, "net_moment_μB_per_formula_unit": 0.0, "site_moments_μB": {"Cr1": [1.61, -1.61], "Cr2": [1.62, -1.62], "O1": [0.05, -0.05]}, "list_of_orders": [{"order": "spins opposed in none of the Cr–Cr pairs at 3.73 Å, half at 3.76 Å, half at 5.27 Å, all at 5.29 Å and 2/3 at 5.32 Å", "energy_meV_per_magnetic_atom": -13.2}, {"order": "the ground state's order (spins opposed in all of the Cr–Cr pairs at 3.73 Å, half at 3.76 Å, half at 5.27 Å, all at 5.29 Å and 2/3 at 5.32 Å)", "energy_meV_per_magnetic_atom": -9.5}, {"order": "spins opposed in half of the Cr–Cr pairs at 3.73 Å, half at 3.76 Å, none at 5.27 Å, none at 5.29 Å and all at 5.32 Å", "energy_meV_per_magnetic_atom": -2.8}, {"order": "spins opposed in half of the Cr–Cr pairs at 3.73 Å, half at 3.76 Å, half at 5.27 Å, all at 5.29 Å and 1/3 at 5.32 Å", "energy_meV_per_magnetic_atom": -1.8}, {"order": "parallel spins", "energy_meV_per_magnetic_atom": 0}, {"order": "spins opposed in all of the Cr–Cr pairs at 3.73 Å, all at 3.76 Å, none at 5.27 Å, none at 5.29 Å and none at 5.32 Å", "energy_meV_per_magnetic_atom": 10.2}]}, "structure": {"cell": {"a": 5.241, "b": 5.26, "c": 5.275, "alpha": 118.95, "beta": 119.27, "gamma": 90.8}, "sites": [["Ca", "2i", 0.2429, 0.7423, 0.4949], ["Cr", "1a", 0, 0, 0], ["Cr", "1e", 0.5, 0.5, 0], ["O", "2i", 0.2049, 0.2935, 0.9977], ["O", "2i", 0.2234, 0.2911, 0.5084], ["O", "2i", 0.3187, 0.8287, 0.0614]], "relaxed_in": "r²SCAN+U (U = 1 eV on Cr)", "starting_structure": "a calculated one from the Open Quantum Materials Database"}, "ground_state": {"method": "r²SCAN+U", "program": "dft", "energy_above_hull_meV_per_atom": 56}, "notes_on_the_results": {"notes": ["By their coarse meshes of k-points, the list's energies can be several meV off.", "The crystal's relaxation began in space group Imma with 10 atoms in the primitive cell, and didn't keep that symmetry.", "Another structure of this formula, one from the Materials Project in space group Pnma, lies 10 meV per atom below the crystal.", "Spins are parallel out to 3.69 Å, and opposed in all of the Cr1–Cr2 pairs at 3.74 Å and in all at 3.80 Å. The spins form alternating (−1 1 1) layers, 2.7 Å apart. The pairs that O bridges at over 140° are Cr–O–Cr at 3.69 Å (160°), all parallel; and Cr–O–Cr at 3.74 Å (156°) and 3.80 Å (165°), all opposed.", "This is the lowest state found from 15 collinear starts. The list's distances and energies, per Cr, are from rougher runs with fewer k-points, on the structure relaxed from parallel spins. With the two compared states relaxed and with the full k-points, this state lies 25 meV per Cr below parallel spins. The order that is lowest in the list was relaxed too, and ended clearly higher. The list leaves out further states, from −0.6 up.", "This order ends lower than in the list, after a relaxation that strains the crystal by up to 1.9% and shifts atoms by up to 0.07 Å.", "The electrons with a U may settle in several states, and this is the lowest that a search found in this cell. The orbitals with a U have less symmetry than the starting structure, and the atoms were free to follow. A run that starts from free atoms' orbitals, with high parallel spins, ends instead in a metal. That lies 5 meV per atom above the lowest state that a search of the orbitals finds, with both on a starting guess that a learned potential had relaxed and DFT hadn't.", "In our tests on oxides of tetravalent or pentavalent Cr, so narrow a gap in r²SCAN with a U was typically a quarter of HSE06's. So it may be several times too narrow, though the only one that we could set against measurement was too wide."]}}